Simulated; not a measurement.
{"formula": "YMoON2", "space_group": "P1", "property": "plasma frequency and Fermi velocity", "method": {"name": "r²SCAN", "program": "The DFT code and BoltzTraP2 26.3.1", "known_error": "In our tests on 28 metals, its plasma frequencies missed the measured ones by 13% in the median and were mostly too high, most of all in the magnets Fe and FeSn, at 1.7 and 2.6 times the measured."}, "notes": ["BoltzTraP2 interpolated the bands from 1684 irreducible k-points. The sums over the Fermi surface are at 300 K, without spin–orbit coupling. The plasma frequency is Drude's, unscreened. All electrons are taken to have one mean free path λ, which isn't calculated. Correlations that make electrons heavier are left out."], "structure": {"cell": {"a": 5.421, "b": 9.617, "c": 9.621, "alpha": 108.1, "beta": 90.11, "gamma": 90.35}, "sites": [["Y", "1a", 0, 0, 0], ["Y", "1a", -0.0011, 0.5048, 0.5048], ["Y", "1a", 0.0184, 0.19, 0.6985], ["Y", "1a", 0.0354, 0.6876, 0.1875], ["Y", "1a", 0.4945, 0.4338, 0.9313], ["Y", "1a", 0.5023, 0.9312, 0.4293], ["Y", "1a", 0.5232, 0.2378, 0.2452], ["Y", "1a", 0.538, 0.747, 0.7435], ["Mo", "1a", 0.0027, 0.1058, 0.3631], ["Mo", "1a", 0.0466, 0.8468, 0.5799], ["Mo", "1a", 0.4921, 0.0937, 0.8585], ["Mo", "1a", 0.4936, 0.3515, 0.5886], ["Mo", "1a", 0.5057, 0.571, 0.3299], ["Mo", "1a", 0.5444, 0.848, 0.0862], ["Mo", "1a", 0.9916, 0.578, 0.8426], ["Mo", "1a", 0.9967, 0.346, 0.0883], ["O", "1a", 0.1239, 0.1901, 0.2004], ["O", "1a", 0.1317, 0.6984, 0.7052], ["O", "1a", 0.2302, 0.9022, 0.2232], ["O", "1a", 0.3236, 0.6602, 0.9804], ["O", "1a", 0.6179, 0.231, 0.7377], ["O", "1a", 0.6372, 0.7334, 0.2428], ["O", "1a", 0.7286, 0.7128, 0.53], ["O", "1a", 0.8252, 0.9573, 0.774], ["N", "1a", 0.2135, 0.4167, 0.7187], ["N", "1a", 0.2177, 0.2126, 0.9254], ["N", "1a", 0.2209, 0.7184, 0.4241], ["N", "1a", 0.316, 0.4677, 0.172], ["N", "1a", 0.3165, 0.9661, 0.6716], ["N", "1a", 0.3192, 0.1651, 0.4662], ["N", "1a", 0.4274, 0.454, 0.4541], ["N", "1a", 0.4298, 0.9527, 0.9618], ["N", "1a", 0.7152, 0.51, 0.7171], ["N", "1a", 0.7155, 0.2125, 0.014], ["N", "1a", 0.7258, 0.009, 0.2156], ["N", "1a", 0.8133, 0.7582, 0.9683], ["N", "1a", 0.8187, 0.2622, 0.4636], ["N", "1a", 0.8177, 0.4629, 0.2683], ["N", "1a", 0.9252, 0.9805, 0.4864], ["N", "1a", 0.9277, 0.4709, 0.9743]], "relaxed_in": "r²SCAN", "starting_structure": "a calculated one from the Open Quantum Materials Database"}, "values": {"plasma_frequency_eV": 1.96, "rms_fermi_velocity_1e5_m_per_s": 2.66, "resistivity_times_mean_free_path_1e-16_ohm_m2": 36.6, "lowest_plasma_frequency_eV": 1.48, "highest_plasma_frequency_eV": 2.41, "resistivity_times_mean_free_path_along_best_axis_1e-16_ohm_m2": 25.4, "resistivity_times_mean_free_path_along_worst_axis_1e-16_ohm_m2": 57.4}, "ground_state": {"method": "r²SCAN", "program": "dft", "energy_above_hull_meV_per_atom": 100, "magnetic_order": "none"}, "notes_on_the_results": {"notes": ["The plasma frequency is 2.41 eV at 20° from [101], 1.89 at 16° from [1−1−1] and 1.48 at 20° from b, with a root mean square of 1.96. On their own k-mesh, these sums have 0.25 states per eV and atom at the Fermi level.", "The resistivity times λ is 25.4 × 10⁻¹⁶ Ω m² at 23° from [101], 39.9 at 17° from [1−1−1] and 57.4 at 18° from b, with a harmonic mean of 36.6."]}, "run_times": {"this_property": ["r²SCAN single point with band energies, 8 runs (40 atoms, 96 k-points): from 98 s (bands at 82 k-points) to 7.6 min (bands at 842 k-points) on 16 vCPUs, summing to 32 min.", "BoltzTraP2, band interpolation and Boltzmann transport, 4 runs (40 atoms, 9 bands): from 2 s (82 irreducible k-points) to 13 s (1,684 irreducible k-points) on 4 vCPUs (AMD EPYC), summing to 21 s.", "Together these used 8.4 vCPU-hours."]}}